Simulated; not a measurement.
{"formula": "Rb3AsCl7", "space_group": "P4/mbm", "property": "magnetic ground state among collinear orders", "method": {"name": "r²SCAN+rVV10", "program": "dft", "known_error": "On insulators without a U in our tests, it told rightly whether a magnet has a net moment or is an antiferromagnet in 124 of 135, missed measured ordered moments by 0.4 μB on average, and gave an order to 9 of 22 that really have none. Its competing phases and elements may have used any of our builds. Put on one zero, their energies agreed within 0.13 meV per atom in nine of ten, but about one magnetic run in fifty ended in another state."}, "notes": ["The moments are spins alone, and a site's is that within a sphere whose radius is about 0.4 of its atom's shortest bond.", "A label such as Cl2 counts that element's sites, in the structure's order."], "caution": "Some of these results are doubtful; see the notes after them.", "structure": {"cell": {"a": 9.685, "c": 6.867}, "sites": [["Rb", "2a", 0, 0, 0], ["Rb", "4h", 0.1755, 0.6755, 0.5], ["As", "2d", 0, 0.5, 0], ["Cl", "2b", 0, 0, 0.5], ["Cl", "4g", 0.1723, 0.6723, 0], ["Cl", "8k", 0.3798, 0.8798, 0.2497]], "relaxed_in": "r²SCAN+rVV10", "starting_structure": "a calculated one from the Alexandria database"}, "values": {"magnetic_order": "antiferromagnetic", "kind_of_order_is_decided_in_this_method": true, "net_moment_μB_per_formula_unit": 0.0, "site_moments_μB": {"As": [0.15, -0.15], "Cl2": [0.1, -0.1], "Cl3": [0.08, -0.08]}, "list_of_orders": [{"order": "the ground state's order (spins opposed in none of the As–As pairs at 6.83 Å and all at 6.91 Å)", "energy_meV_per_magnetic_atom": -4.0}, {"order": "spins opposed in half of the As–As pairs at 6.83 Å and all at 6.91 Å", "energy_meV_per_magnetic_atom": -3.9}, {"order": "spins opposed in all of the As–As pairs at 6.83 Å and all at 6.91 Å", "energy_meV_per_magnetic_atom": -3.7}, {"order": "parallel spins", "energy_meV_per_magnetic_atom": 0}]}, "ground_state": {"method": "r²SCAN+rVV10", "program": "dft", "energy_above_hull_meV_per_atom": 51}, "notes_on_the_results": {"notes": ["By their coarse meshes of k-points, the list's energies can be several meV off.", "Spins are parallel out to 3.35 Å, and opposed in half of the Cl3–Cl3 pairs at 3.43 Å and in none of the As–Cl2 pairs at 4.49 Å. The spins form (001) layers 1.7 to 3.4 Å apart, three up and three down.", "This is the lowest state found from seven collinear starts. The list's distances and energies, per magnetic atom, are from rougher runs with fewer k-points, on the structure relaxed from parallel spins. With the two compared states relaxed and with the full k-points, this state lies 4.4 meV per magnetic atom below parallel spins. The list leaves out further states, from +0.2 up. In the list, the state at 0 is a metal. The atoms that count as magnetic here are all of the As and 6/7 of the Cl.", "In r²SCAN+rVV10, a gap as narrow as this crystal's is often half the real one, or less."]}}